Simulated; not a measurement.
{"formula": "CaAg2SnSe4", "space_group": "I222", "property": "relaxed structure and formation energy", "method": {"name": "r²SCAN+rVV10", "program": "dft"}, "notes": ["A learned potential took the relaxation's first steps, and DFT finished it. No distortion of lower symmetry was looked for, except any that an order of spins or orbitals brings, so the crystal may be unstable against one.", "The values with spin–orbit coupling rest on a further run, with no atom moved. All the others leave it out.", "The hull is built from a list of measured and predicted phases of these elements, in the same method. Most of those were relaxed by a learned potential and then loosely by DFT, which in a few left the potential's cell as it was.", "In our tests the cohesive energies of 22 transition metals missed by 0.4 eV per atom on average, and a compound carries its elements' errors in proportion.", "The formation energy is relative to fcc Ag, fcc Ca, grey Sn and trigonal Se.", "Our list of phases has no other structure of this formula, so none was compared.", "r²SCAN+rVV10 puts Cu's and Ag's filled d levels too high, so such a compound's gap is typically 0.6 to 1.1 eV too narrow, and can close."], "caution": "Some of these results are doubtful; see the notes after them.", "values": {"formation_energy_eV_per_atom": -0.729, "energy_above_hull_meV_per_atom": 69, "cohesive_energy_eV_per_atom": 3.58, "band_gap_eV": 0.31, "gap_is_direct": false, "least_direct_gap_eV": 0.68, "density_g_per_cm3": 5.52, "volume_Å3_per_atom": 25.96, "magnetic_order": "none", "formation_energy_with_spin_orbit_eV_per_atom": -0.726, "band_gap_with_spin_orbit_eV": 0.31, "least_direct_gap_with_spin_orbit_eV": 0.68, "dimensions_of_bonding": 3, "is_polar": false, "nearest_neighbours_Å": {"Sn–Se": 2.54, "Ag–Se": 2.56, "Ca–Se": 3.0}, "neighbours": {"Ag": "4 Se (2 at 2.56 and 2 at 2.96 Å, the nearest two 178° apart) and 1 Ag at 2.95 Å [AgSe₄, with angles of 86, 93, 152 and 178°]", "Ca": "8 Se (4 at 3.00 and 4 at 3.60 Å)", "Sn": "4 Se at 2.54 Å [SnSe₄ tetrahedron]", "Se": "1 Sn at 2.54 Å, 2 Ag at 2.56 and 2.96 Å and 2 Ca at 3.00 and 3.60 Å"}, "shortest_distances_of_other_pairs_Å": {"Ca–Sn": 3.71, "Ag–Sn": 3.87}, "lowest_mixture_of_other_formulas": [{"formula": "Ag8SnSe6", "space_group": "Pmn2_1", "share_of_atoms": 0.469, "formation_energy_eV_per_atom": -0.191, "structure_is_from": "the Materials Project"}, {"formula": "SnSe2", "space_group": "P-3m1", "share_of_atoms": 0.281, "formation_energy_eV_per_atom": -0.443, "structure_is_from": "the Materials Project"}, {"formula": "CaSe", "space_group": "Fm-3m", "share_of_atoms": 0.25, "formation_energy_eV_per_atom": -2.337, "structure_is_from": "the Materials Project"}], "energy_above_that_mixture_meV_per_atom": 69}, "structure": {"cell": {"a": 7.154, "b": 7.429, "c": 7.817}, "sites": [["Ag", "4g", 0, 0.3013, 0], ["Ca", "2b", 0.5, 0, 0], ["Sn", "2c", 0, 0, 0.5], ["Se", "8k", 0.2029, 0.2037, 0.683]], "relaxed_in": "r²SCAN+rVV10", "before_relaxation": {"source": "a calculated one from the Open Quantum Materials Database", "space_group": "I222", "cell": {"a": 7.177, "b": 7.511, "c": 7.985}, "sites": [["Ag", "4g", 0, 0.2989, 0], ["Ca", "2b", 0.5, 0, 0], ["Sn", "2c", 0, 0, 0.5], ["Se", "8k", 0.2026, 0.207, 0.6804]]}}, "notes_on_the_results": {"notes": ["With a gap as narrow as this crystal's, r²SCAN+rVV10 can put the wrong valley lowest, as it does in Ge.", "Through its 4 Se, Ag shares edges with 4 Ca, and corners with 4 Ag (Ag–Se–Ag 151°) and 4 Sn. Through its 8 Se, Ca shares edges with 8 Ag and 2 Sn, and corners with 8 Ca and 4 Sn. Through its 4 Se, Sn shares edges with 2 Ca, and corners with 8 Ag and 4 Ca.", "The strongest bonds, judged by their lengths, form a three-dimensional network, which would be layers without the Ag–Se bonds of 2.96 Å or more.", "No moments survive from a start with parallel spins.", "The band gap is indirect, from the zone-boundary point k = (0, 0, 1) to Γ. The least direct gap lies at the zone-boundary point k = (0, 0, 1). Here k is in the reciprocal axes of the conventional cell."], "on_the_method": {"known_error": "On compounds with a large volume per atom in our tests, it missed measured formation enthalpies by 0.06 eV per atom and volumes by 1.7% on average. Its competing phases and elements may have used any of our builds. Put on one zero, their energies agreed within 0.13 meV per atom in nine of ten, but about one magnetic run in fifty ended in another state."}}, "run_times": {"relaxation_and_ground_state": ["The learned potential PET-MAD, first guess at the structure, which DFT may not use (8 atoms): 13 s on 4 vCPUs (Intel Xeon).", "r²SCAN+rVV10 single point, 6 runs (8 atoms): from 9 s (4×4×4 k-mesh, light settings) to 19 s (6×6×6 k-mesh) on 4 vCPUs (AMD EPYC), summing to 81 s.", "r²SCAN+rVV10 relaxation (8 atoms, 108 k-points, 7 steps): 11 s on 16 vCPUs (AMD EPYC).", "r²SCAN+rVV10 single point with band energies (8 atoms, 108 k-points, bands at 102 k-points): 12 s on 16 vCPUs (AMD EPYC).", "r²SCAN+rVV10 single point with band energies (8 atoms, 108 k-points, bands at 8 k-points): 14 s on 4 vCPUs (AMD EPYC).", "r²SCAN+rVV10+SOC single point with band energies (8 atoms, 4×4×4 k-mesh, bands at 10 k-points): 13 s on 16 vCPUs (AMD EPYC).", "Together these used 17 vCPU-minutes."]}}